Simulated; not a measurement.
{"formula": "AgSbO(SeO3)2", "space_group": "Cmcm", "property": "spin–orbit splittings at the band edges", "method": {"name": "r²SCAN with spin–orbit coupling", "program": "dft", "known_error": "In our tests on 11 semiconductors with no atom heavier than tellurium, r²SCAN's split-off energies were typically 5% under the measured ones (in Carrier and Wei, arXiv:cond-mat/0403409), while its gaps are usually too narrow, and its spin splittings have had only one test against measurement (Sakano et al., arXiv:1205.3005)."}, "notes": ["The bands, and so the gap, were made self-consistent with spin–orbit coupling, with no atom moved.", "The crystal has an inversion, which with time reversal keeps every level twofold, so no band's spins are split.", "Coordinates of k are in the reciprocal axes of the conventional cell.", "The remaining notes are on the crystal's structure and ground state.", "r²SCAN+rVV10 puts Cu's and Ag's filled d levels too high, so such a compound's gap is typically 0.8 to 1.5 eV too narrow, and can close."], "values": {"r²SCAN_gap_without_the_coupling_eV": 2.2, "r²SCAN_gap_with_the_coupling_eV": 2.17, "valence_top_at": "zone-boundary point k = (1, 0, 0)", "conduction_bottom_at": "zone-boundary point k = (1, 0, 0)", "valence_spin_splitting_meV": 0, "valence_spin_splitting_coefficient_α_eV_Å": 0, "conduction_spin_splitting_meV": 0, "conduction_spin_splitting_coefficient_α_eV_Å": 0}, "structure": {"cell": {"a": 10.713, "b": 7.802, "c": 7.149}, "sites": [["Ag", "4a", 0, 0, 0], ["Sb", "4b", 0, 0.5, 0], ["Se", "8g", 0.2122, 0.2418, 0.25], ["O", "4c", 0, 0.5945, 0.25], ["O", "8g", 0.1516, 0.046, 0.25], ["O", "16h", 0.1305, 0.3252, 0.056]], "relaxed_in": "r²SCAN+rVV10", "starting_structure": "a guess, made by putting other elements into another crystal's structure, and relaxing or resizing it with learned potentials"}, "ground_state": {"method": "r²SCAN+rVV10", "program": "dft", "energy_above_hull_meV_per_atom": 0, "magnetic_order": "none"}, "notes_on_the_results": {"notes": ["Without the coupling, neither edge is a threefold level that lies clear of the other bands, so no split-off energy is given."]}, "run_times": {"this_property": ["r²SCAN single point, 2 runs (22 atoms): 13 s (36 k-points) and 25 s (144 k-points) on 4 vCPUs (AMD EPYC).", "r²SCAN single point with band energies (22 atoms, 36 k-points, bands at 53 k-points): 15 s on 16 vCPUs (AMD EPYC).", "r²SCAN single point with band energies (22 atoms, 36 k-points, bands at 4 k-points): 13 s on 4 vCPUs (AMD EPYC).", "r²SCAN+SOC single point with band energies (22 atoms, 36 k-points, with a search for the band edges over many further k-points): 19 s on 16 vCPUs (AMD EPYC).", "Together these used 12 vCPU-minutes."]}}